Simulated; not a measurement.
{"material": "A free film of α (corundum, R-3c) Al2O3 with (11-20) faces, 6 layers of cations thick, at its crystal's own lattice, with 1 × (O replaced by 2 F) on each face of the cell", "series": ["A free film of α (corundum, R-3c) Al2O3 with (11-20) faces, 6 layers of cations thick, at its crystal's own lattice, with both faces ended alike. What changes is the ending.", "A free film of α (corundum, R-3c) Al2O3 with (11-20) faces, 6 layers of cations thick, at its crystal's own lattice, with n × (O replaced by 2 F) on each face of the cell. What changes is the number n."], "method": "Plane-wave PAW DFT in VASP 6.6.1, with static nuclei and a 600 eV cutoff, on a neutral periodic film of Al24O34F4 with 14 Å of vacuum and a dipole correction. It was cut from the crystal's r²SCAN+rVV10 structure (indexed on a cell of 4.750, 4.750 and 12.963 Å at 90.0°, 90.0° and 120.0°), with a face of 5.118 × 6.982 Å at 84.2°. Energies are on a 2×2 k-mesh that is shifted off Γ. Levels are on a 4×2 one with Γ, which can miss a band's edge, and so are HSE06's energies, as differences from r²SCAN+rVV10's. One-shot HSE06 is HSE06's energy and levels on r²SCAN+rVV10's orbitals, without self-consistency. There is no vibrational energy, substrate or electrode. The learned potential PET-MAD, with an electrostatic term of ours, relaxed 429 arrangements of a face on 1 cut of the crystal, with the inside held, and then 12 whole films. With its steps, r²SCAN+rVV10 relaxed 1 structure. No larger cell was searched, and no other phase unless the film fell into it. Every atom was free, with no symmetry. The other functionals' values are single points on that structure and on its crystal's. By our own marks, a film keeps its phase if at most a twentieth of its middle layers' bonds break, as few are new, and as vectors they lie within 0.35 Å of the crystal's on average. A bond that moves by over 1.2 Å counts as broken.", "known_errors": ["We have no measured energy for this sort of ending.", "The crystals' ionisation energies in HSE06, one-shot or self-consistent, against 9 from photoemission on oxides and GaN: 7% off on average (our mark is 10%), and 3 are too large in size; the changes between them are 71% off (mark 50%), and 24 of 27 go the right way. This missed our marks.", "A search with twice the effort, from another seed, found a lower form, by over 0.02 J/m², in 3 of 34 films with an ending or moved ions that keep their phase. The largest gain was 0.09 J/m², or 8% of their mean surface energy.", "The records give the forms so found, but a film with no such start may have missed as much.", "In PBEsol, Quantum ESPRESSO's energies for each area differ from VASP's by 1.1% on average, in 82 of our bare films.", "On average over the 27 of our bare Al2O3 films that had both, one-shot HSE06 differs from self-consistent HSE06 by 0.2% in the energy for each area, +0.06 eV (+0.8%) in the ionisation energy and -0.01 eV (-0.2%) in the gap."], "thickness_at_the_crystal's_density_nm": 1.42, "r²SCAN+rVV10_phase": "Of the 72 bonds that its middle has as cut, it has broken 0, and it has made 0 new. As vectors they lie 0.02 Å from the crystal's. The coordination there is 5.8. So it keeps its phase.", "energies": {"about": "The film's energy over that of its crystal and the gases, for the area of its two faces, so it's their mean. The cell takes up 4 HF and gives off 2 H2O, as free molecules at 0 K.", "surface_energy_J_per_m2": {"r²SCAN+rVV10": 1.015, "r²SCAN": 0.808, "PBEsol": 0.812, "LDA": 0.897, "one-shot HSE06": 0.758, "spread_as_percent_of_the_main_value": 25}, "the_compound's_usual_phase": "α (corundum, R-3c)", "the_film's_energy_over_that_phase's_crystal_and_the_gases_meV_per_cation": {"r²SCAN+rVV10": 187.7, "r²SCAN": 149.3, "PBEsol": 150.1, "LDA": 165.8, "one-shot HSE06": 140.1}, "coverage": "2.81 × (O replaced by 2 F) per nm²", "energy_of_the_change_from_the_bare_film_eV": {"for": "each (O replaced by 2 F)", "r²SCAN+rVV10": -3.368, "r²SCAN": -3.289, "PBEsol": -2.981, "LDA": -3.345, "one-shot HSE06": -3.036, "methods_agree_on_the_sign": "yes"}}, "r²SCAN+rVV10_stress": {"about": "The film's stress beyond its crystal's, as the mean of its two faces. It's positive where a face would shrink, and x is along the cell's first axis.", "surface_stress_N_per_m": {"xx": -0.57, "yy": 2.41, "xy": -0.84}}, "levels_eV": {"the_top's_vacuum_over_the_bottom's": {"r²SCAN+rVV10": 0.0, "r²SCAN": 0.0, "PBEsol": 0.0, "LDA": 0.0}, "about_the_edges": "Against the vacuum beside each face. The film's own edges are its last filled and first empty levels, wherever in the film they lie. The crystal's edges are those of the bulk, placed by the mean potential at the middle layers' cations, so they leave out surface states and confinement.", "the_film's_own_edges": {"r²SCAN+rVV10": {"top": {"ionisation_energy": 8.08, "electron_affinity": 2.84}, "bottom": {"ionisation_energy": 8.08, "electron_affinity": 2.84}, "gap": 5.24}, "one-shot HSE06": {"top": {"ionisation_energy": 8.98, "electron_affinity": 2.62}, "bottom": {"ionisation_energy": 8.97, "electron_affinity": 2.62}, "gap": 6.36}}, "the_crystal's_edges": {"r²SCAN+rVV10": {"top": {"ionisation_energy": 8.6, "electron_affinity": 1.41}, "bottom": {"ionisation_energy": 8.6, "electron_affinity": 1.41}, "gap": 7.19}, "one-shot HSE06": {"top": {"ionisation_energy": 9.41, "electron_affinity": 1.28}, "bottom": {"ionisation_energy": 9.41, "electron_affinity": 1.28}, "gap": 8.14}}, "change_in_the_crystal's_ionisation_energy_from_the_bare_film_as_the_faces'_mean": {"r²SCAN+rVV10": -0.23, "one-shot HSE06": -0.23, "methods_agree_on_the_sign": "yes"}}, "r²SCAN+rVV10_structure": {"about": "Coordinations are Hoppe's effective ones, with their weighted bond lengths. An anion's charge is Bader's, with its hydrogens'. A face's anions are those down to 1.2 Å under its outer layer of cations.", "space_group_within_0.05_A": "P2/c", "its_cut_leaves_two_like_faces": true, "the_crystal": {"coordination": 5.8, "bond_A": 1.899, "bader_charge_e": 2.52, "anions": ["6 O on 4 cations at 1.91 Å, -1.68 e"]}, "layers_of_cations_from_the_top": {"coordination": [5.3, 5.8, 5.8, 5.8, 5.8, 5.3], "bond_A": [1.866, 1.897, 1.899, 1.899, 1.897, 1.866], "bader_charge_e": [2.52, 2.52, 2.52, 2.52, 2.52, 2.52]}, "spacings_between_them_A": [2.366, 2.374, 2.375, 2.374, 2.366], "their_changes_from_the_crystal's_percent": [-0.4, 0.0, 0.0, 0.0, -0.4], "each_face's_anions_and_any_foreign_ones_inside": {"top": ["2 F on 2 cations at 1.83 Å, -0.88 e", "2 O on 3 cations at 1.84 Å, -1.64 e", "3 O on 4 cations at 1.93 Å, -1.67 e"], "bottom": ["2 F on 2 cations at 1.83 Å, -0.88 e", "2 O on 3 cations at 1.84 Å, -1.64 e", "3 O on 4 cations at 1.93 Å, -1.67 e"]}, "cell_A": [[5.118, 0.0, 0.0], [0.71, 6.946, 0.0], [0.0, 0.0, 28.6]], "fractional_positions": {"F": "0.4987 0.7516 0.7553; 0.9987 0.7515 0.7369; 0.4984 0.7515 0.2631; 0.9984 0.7516 0.2447", "O": "0.3529 0.4018 0.7300; 0.6444 0.1014 0.7300; 0.3362 0.9068 0.6836; 0.6611 0.5965 0.6836; 0.9986 0.2516 0.6771; 0.4986 0.2516 0.6526; 0.8425 0.9035 0.6504; 0.1548 0.5999 0.6504; 0.1498 0.0980 0.5993; 0.8474 0.4054 0.5993; 0.4985 0.7517 0.5929; 0.9985 0.7517 0.5739; 0.6519 0.0979 0.5663; 0.3453 0.4055 0.5663; 0.6519 0.5992 0.5162; 0.3451 0.9042 0.5162; 0.9985 0.2517 0.5095; 0.4985 0.2517 0.4905; 0.8451 0.9042 0.4838; 0.1519 0.5992 0.4838; 0.8452 0.4055 0.4337; 0.1517 0.0979 0.4337; 0.4984 0.7517 0.4261; 0.9984 0.7517 0.4071; 0.6497 0.0980 0.4007; 0.3472 0.4054 0.4007; 0.6546 0.5999 0.3496; 0.3423 0.9035 0.3496; 0.9984 0.2517 0.3474; 0.4984 0.2516 0.3229; 0.1609 0.5965 0.3164; 0.8360 0.9068 0.3164; 0.1442 0.1014 0.2700; 0.8527 0.4018 0.2700", "Al": "0.6984 0.8571 0.7101; 0.2990 0.6460 0.7101; 0.6848 0.3429 0.7044; 0.3125 0.1603 0.7044; 0.2022 0.8517 0.6256; 0.7950 0.6516 0.6256; 0.7980 0.1446 0.6234; 0.1992 0.3588 0.6234; 0.7028 0.8522 0.5416; 0.2942 0.6513 0.5416; 0.7021 0.3545 0.5414; 0.2950 0.1490 0.5414; 0.2021 0.3545 0.4586; 0.7949 0.1490 0.4586; 0.2028 0.8522 0.4584; 0.7941 0.6513 0.4584; 0.6990 0.3588 0.3766; 0.2978 0.1446 0.3766; 0.7020 0.8518 0.3744; 0.2948 0.6517 0.3744; 0.8123 0.1603 0.2956; 0.1846 0.3430 0.2956; 0.7988 0.6460 0.2899; 0.1981 0.8571 0.2899"}}, "run_times": ["a search of the faces with the learned potential PET-MAD, 5 runs (60 to 62 atoms): 135 to 241 s each on 16 vCPUs (AMD EPYC, Intel Xeon).", "relaxations with the learned potential PET-MAD, 2 runs (60 to 62 atoms): 22 to 44 s each on 8 vCPUs (Intel Xeon).", "a film's PBEsol single point in Quantum ESPRESSO (60 atoms): 687 s on 16 vCPUs (AMD EPYC).", "a crystal's PBEsol single point in Quantum ESPRESSO (10 atoms): 27 s on 8 vCPUs (Intel Xeon)."]}